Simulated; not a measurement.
{"formula": "Zr2Ni14Si3", "space_group": "R-3m", "property": "relaxed structure and formation energy", "method": {"name": "r²SCAN", "program": "dft", "known_error": "On alloys and other crystals with few anions or none in our tests, it missed measured formation enthalpies by 0.05 eV per atom and volumes by 1.5% on average. Its competing phases and elements may have used any of our builds. Put on one zero, their energies agreed within 0.13 meV per atom in nine of ten, but about one magnetic run in fifty ended in another state."}, "notes": ["A learned potential took the relaxation's first steps, and DFT finished it. No distortion of lower symmetry was looked for, except any that an order of spins or orbitals brings, so the crystal may be unstable against one.", "The hull is built from a list of measured and predicted phases of these elements, in the same method. Most of those were relaxed by a learned potential and then loosely by DFT, which in a few left the potential's cell as it was.", "In our tests the cohesive energies of 22 transition metals missed by 0.4 eV per atom on average, and a compound carries its elements' errors in proportion.", "The states at the Fermi level are averaged over about 0.1 eV.", "A label such as Ni1 counts that element's sites, in the structure's order.", "The formation energy is relative to ω-Zr (lower in r²SCAN than its usual form), ferromagnetic fcc Ni and diamond Si.", "Our list of phases has no other structure of this formula, so none was compared."], "values": {"formation_energy_eV_per_atom": -0.475, "energy_above_hull_meV_per_atom": 0, "cohesive_energy_eV_per_atom": 5.24, "band_gap_eV": 0.0, "states_at_fermi_level_per_eV_per_atom": 0.72, "unenhanced_sommerfeld_coefficient_mJ_per_K2_per_mol_of_atoms": 1.69, "density_g_per_cm3": 8.14, "volume_Å3_per_atom": 11.68, "magnetic_order": "none", "dimensions_of_bonding": 3, "is_polar": false, "nearest_neighbours_Å": {"Ni–Si": 2.31, "Ni–Ni": 2.38, "Zr–Ni": 2.83}, "neighbours": {"Zr": "16 Ni at 2.83 to 3.08 Å, 3 Si at 3.16 Å and 1 Zr at 3.63 Å", "Ni1": "10 Ni (1 at 2.39, 3 at 2.48 and 6 at 2.71 Å), 3 Si at 2.45 Å and 1 Zr at 2.91 Å", "Ni2": "2 Si at 2.33 Å, 8 Ni at 2.42 to 2.71 Å and 2 Zr at 2.83 Å", "Ni3": "2 Si at 2.31 Å, 7 Ni at 2.38 to 2.48 Å and 3 Zr (1 at 2.88, 1 at 3.02 and 1 at 3.08 Å) [distorted icosahedron]", "Si": "10 Ni (4 at 2.31, 4 at 2.33 and 2 at 2.45 Å) and 2 Zr at 3.16 Å [icosahedron]"}, "lowest_mixture_of_other_formulas": [{"formula": "Ni3Si", "space_group": "Pm-3m", "share_of_atoms": 0.518, "formation_energy_eV_per_atom": -0.437, "structure_is_from": "the Materials Project"}, {"formula": "Zr2Ni7", "space_group": "C2/m", "share_of_atoms": 0.364, "formation_energy_eV_per_atom": -0.402, "structure_is_from": "the Materials Project"}, {"formula": "Zr6Ni16Si7", "space_group": "Fm-3m", "share_of_atoms": 0.117, "formation_energy_eV_per_atom": -0.787, "structure_is_from": "the Materials Project"}], "energy_above_that_mixture_meV_per_atom": -10}, "structure": {"cell": {"a": 8.056, "c": 11.846}, "sites": [["Zr", "6c", 0, 0, 0.3469], ["Ni", "6c", 0, 0, 0.101], ["Ni", "18f", 0.3012, 0, 0], ["Ni", "18h", 0.1643, 0.8357, 0.1807], ["Si", "9d", 0.5, 0, 0.5]], "relaxed_in": "r²SCAN", "before_relaxation": {"source": "a guess, made by putting other elements into another crystal's structure, and relaxing or resizing it with learned potentials", "space_group": "R-3m", "cell": {"a": 8.065, "c": 11.813}, "sites": [["Zr", "6c", 0, 0, 0.3506], ["Ni", "6c", 0, 0, 0.101], ["Ni", "18f", 0.3, 0, 0], ["Ni", "18h", 0.1646, 0.8354, 0.1798], ["Si", "9d", 0.5, 0, 0.5]]}}, "notes_on_the_results": {"notes": ["The relaxed crystal is itself among the listed phases, one built by analogy with a form of Ce₂Ni₁₄Si₃.", "No lower state came from starting with parallel or opposed spins."]}, "run_times": {"relaxation_and_ground_state": ["The learned potential PET-OMat, first guess at the structure, which DFT may not use (19 atoms): 13 s on 4 vCPUs (AMD EPYC).", "r²SCAN single point, 3 runs (19 atoms): from 18 s (196 k-points, light settings) to 34 s (175 k-points, light settings) on 4 vCPUs (Intel Xeon), summing to 76 s.", "r²SCAN single point, 9 runs: from 10 s to 25 s (both of those: 19 atoms, 175 k-points, spin-polarised, light settings) on 16 vCPUs, summing to 2.8 min.", "r²SCAN relaxation (19 atoms, 175 k-points, 6 steps): 12 s on 16 vCPUs (AMD EPYC).", "r²SCAN single point with band energies (19 atoms, 200 k-points, bands at 110 k-points): 18 s on 16 vCPUs (Intel Xeon).", "Together these used 58 vCPU-minutes."]}}